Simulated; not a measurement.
{"formula": "Ni3Rh7", "space_group": "C2/m", "property": "magnetic ground state among collinear orders", "method": {"name": "r²SCAN", "program": "dft", "known_error": "On metals of V to Ni other than oxides and halides in our tests, it told rightly whether a magnet has a net moment or is an antiferromagnet in 82 of 96, made strong magnets' net moments 14% too large on average, and gave moments to 13 of 22 that have no magnetic order. Its competing phases and elements may have used any of our builds. Put on one zero, their energies agreed within 0.13 meV per atom in nine of ten, but about one magnetic run in fifty ended in another state."}, "notes": ["The moments are spins alone, and a site's is that within a sphere whose radius is about 0.4 of its atom's shortest bond.", "A label such as Ni1 counts that element's sites, in the structure's order.", "Moments that are too large can reverse the polarisation's sign, as they do in iron.", "In our tests r²SCAN made most magnetic metals' net moments too large, a few by over half. A weak moment can be several times too large, and even a large one may not be real."], "caution": "Some of these results are doubtful; see the notes after them.", "values": {"magnetic_order": "ferromagnetic", "kind_of_order_is_decided_in_this_method": true, "net_moment_μB_per_formula_unit": 6.39, "magnetisation_T": 0.57, "site_moments_μB": {"Ni1": 0.97, "Ni2": 0.96, "Rh1": 0.51, "Rh2": 0.58, "Rh3": 0.56, "Rh4": 0.51}, "spin_polarisation_at_fermi_level_percent": -16, "list_of_orders": [{"order": "parallel spins", "energy_meV_per_magnetic_atom": 0}, {"order": "no moments", "energy_meV_per_magnetic_atom": 51}]}, "structure": {"cell": {"a": 13.452, "b": 3.729, "c": 5.28, "beta": 101.45}, "sites": [["Ni", "2a", 0, 0, 0], ["Ni", "4i", 0.1998, 0, 0.5968], ["Rh", "2c", 0, 0, 0.5], ["Rh", "4i", 0.2009, 0, 0.1052], ["Rh", "4i", 0.3983, 0, 0.6997], ["Rh", "4i", 0.4002, 0, 0.1993]], "relaxed_in": "r²SCAN", "starting_structure": "a calculated one from the Alexandria database"}, "ground_state": {"method": "r²SCAN", "program": "dft", "energy_above_hull_meV_per_atom": 31}, "notes_on_the_results": {"notes": ["By their coarse meshes of k-points, the list's energies can be several meV off.", "The polarisation is averaged over about 0.1 eV, and is negative since it favours the minority spin.", "This is the lowest state found from 13 collinear starts. The list's distances and energies, per Ni or Rh atom, are from rougher runs with fewer k-points, on the structure relaxed from parallel spins. With the two compared states relaxed and with the full k-points, the best other state lies 48 meV per Ni or Rh atom higher."]}}